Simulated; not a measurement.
{"formula": "Rb2CuCoCl6", "space_group": "C2/m", "property": "magnetic ground state among collinear orders", "method": {"name": "r²SCAN+U (U = 2.3 eV on Co)", "program": "dft", "known_error": "On oxides and halides with a U in our tests, it told rightly whether a magnet has a net moment or is an antiferromagnet in 158 of 184, missed measured ordered moments by 0.3 μB on average, and gave an order to 10 of 11 that really have none. Its competing phases and elements may have used any of our builds. Put on one zero, their energies agreed within 0.13 meV per atom in nine of ten, but about one magnetic run in fifty ended in another state."}, "notes": ["The moments are spins alone, and a site's is that within a sphere whose radius is about 0.4 of its atom's shortest bond.", "A label such as Cl2 counts that element's sites, in the structure's order.", "r²SCAN binds monovalent Cu in halides too weakly against divalent Cu and the metal, by 0.3 to 0.5 eV for each Cu atom in our tests against measurement. So it makes the real CuCl, CuBr and CuI unstable, and halides with less Cu too stable.", "With a U, an order of the d orbitals can distort a crystal far more than it really does."], "caution": "Some of these results are doubtful; see the notes after them.", "values": {"magnetic_order": "ferrimagnetic", "kind_of_order_is_decided_in_this_method": false, "net_moment_μB_per_formula_unit": 2.0, "magnetisation_T": 0.096, "site_moments_μB": {"Cu": -0.51, "Co": 2.58, "Cl2": -0.05}, "list_of_orders": [{"order": "spins opposed in none of the Co–Co pairs at 6.84 Å, none at 6.86 Å and half at 7.09 Å", "energy_meV_per_magnetic_atom": 0.0}, {"order": "parallel spins on Co with Cu opposed", "energy_meV_per_magnetic_atom": 0}, {"order": "spins opposed in none of the Co–Co pairs at 6.84 Å, none at 6.86 Å and all at 7.09 Å", "energy_meV_per_magnetic_atom": 0.1}, {"order": "spins opposed in all of the Co–Co pairs at 6.84 Å, all at 6.86 Å and half at 7.09 Å", "energy_meV_per_magnetic_atom": 60}]}, "structure": {"cell": {"a": 12.405, "b": 6.86, "c": 6.837, "beta": 123.25}, "sites": [["Rb", "4i", 0.25, 0, 0.7499], ["Cu", "2a", 0, 0, 0], ["Co", "2d", 0, 0.5, 0.5], ["Cl", "4i", 0.2767, 0, 0.2764], ["Cl", "8j", 0.0008, 0.2376, 0.7622]], "relaxed_in": "r²SCAN+U (U = 2.3 eV on Co)", "starting_structure": "a calculated one from the Alexandria database"}, "ground_state": {"method": "r²SCAN+U", "program": "dft", "energy_above_hull_meV_per_atom": 19}, "notes_on_the_results": {"notes": ["By their coarse meshes of k-points, the list's energies can be several meV off.", "The crystal's structure is within 0.1 Å of space group I4/mmm.", "The crystal's relaxation began in space group I4/mmm with 10 atoms in the primitive cell, and didn't keep that symmetry.", "The magnetic order is undecided, since the lowest states are too close to rank with confidence. One of them has opposed spins and no net moment, and the values are for another. Spins are opposed in all of the Co–Cu pairs at 4.84 Å and in all at 5.19 Å. The pairs that Cl bridges at over 140° are Co–Cl–Cu at 4.84 Å (180°) and 5.19 Å (180°), all opposed.", "This is the lowest state found from 21 collinear starts. The list's distances and energies, per Cu or Co atom, are from rougher runs with fewer k-points, on the structure relaxed from parallel spins. With the full k-points, and relaxed only where that promised a gain, the best other state of short period whose large spins aren't parallel (spins opposed in none of the pairs at 6.84 Å, none at 6.86 Å and all at 7.09 Å) lies 0.1 meV per Cu or Co atom higher. An order that turns over less often, as with two layers up and two down, or unevenly, as with one spin in four, lies closer to parallel spins, at 0.0 meV per Cu or Co atom with the full k-points, but isn't counted as the best other state. The gap depends on the order: in r²SCAN+U and on the same k-points, another state, with opposed spins and no net moment, has a gap that is 0.29 eV wider. In the rougher runs, an opposed order at +0.1 meV per Cu or Co atom has a gap in r²SCAN+U that is 0.40 eV wider than parallel spins'. The list leaves out further states, from +61 up.", "The electrons with a U may settle in several states, and this is the lowest that a search found in this cell. The orbitals with a U have less symmetry than the starting structure, and the atoms were free to follow. A run that starts from free atoms' orbitals, with high parallel spins, ends instead in a metal. That lies 86 meV per atom above the lowest state that a search of the orbitals finds, with both on a starting guess that a learned potential had relaxed and DFT hadn't.", "The crystal has moments on Cu, which has no U, and in our tests on such compounds the gap in r²SCAN+U was typically a third of HSE06's."]}}